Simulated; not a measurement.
{"formula": "MgH4C4O6", "space_group": "I222", "property": "orbital make-up of the electronic states", "method": {"name": "r²SCAN, with Löwdin's projections of the states", "program": "our DFT code", "known_error": "In our tests on 61 crystals, our DFT code and VASP agreed within 0.05 eV on a centre and 1 point on a share nine times in ten, but another choice of orbitals often changes a share by 10 to 60% of itself, and typically moves a centre by 0.1 eV, or by 0.3 for an early metal's d and 0.7 for a metal's p."}, "notes": ["Our DFT code projects the states on free atoms' orbitals, made orthogonal by Löwdin's method, and our own script averages over energy, so counts and shares are approximate.", "A shell's centre is the mean energy of the middle 80% of its filled states, over all its element's atoms, and its marks are the means around their 10% and 90% points. Its count includes its share of the bonds, so a formally empty shell has one too.", "What a shell has below the lowest energy that is counted, as in the 2s bands of N, O and F, is left out, so its count can be short.", "Energies are from the valence-band top, and states are counted down to −12 eV. A shell may have gaps between its marks, so its centre is a mean and needn't be a level. Weight in a distant band can pull a mark far out, and the centre too.", "The shares of the highest filled and the lowest empty state are means over any states that are degenerate with them. Those within 0.3 eV can differ, since a flatter band nearby can outweigh that state.", "The rest of the states lies in shells that aren't named, such as most elements' outer s, or in no orbital, as between the atoms. Most metals' empty p shells aren't projected on, so their neighbours' counts and shares take in part of that weight.", "The remaining notes are on the crystal's structure and ground state.", "Another structure of this formula may hold other molecules, as an isomer does, and then isn't a form of the same compound.", "The gap in r²SCAN is typically 20 to 30% too narrow, by our tests."], "caution": "The crystal's structure or ground state is in some doubt; see the notes after the results.", "structure": {"cell": {"a": 5.014, "b": 9.224, "c": 11.443}, "sites": [["Mg", "4i", 0, 0, 0.2143], ["H", "8k", 0.1712, 0.3632, 0.0775], ["H", "8k", 0.13, 0.3402, 0.6188], ["C", "8k", 0.0478, 0.2673, 0.0639], ["C", "8k", 0.195, 0.2774, 0.8571], ["O", "8k", 0.192, 0.1372, 0.0895], ["O", "8k", 0.1977, 0.1014, 0.3466], ["O", "8k", 0.2194, 0.3392, 0.3117]], "relaxed_in": "r²SCAN", "starting_structure": "a measured one from the Crystallography Open Database"}, "values": {"filled_shells": {"H 1s": {"electrons_per_atom": 0.5, "centre_eV": -5.93, "lower_mark_eV": -9.4, "upper_mark_eV": -2.4}, "C 2p": {"electrons_per_atom": 2.2, "centre_eV": -5.73, "lower_mark_eV": -9.4, "upper_mark_eV": -1.7}, "O 2p": {"electrons_per_atom": 4.8, "centre_eV": -3.46, "lower_mark_eV": -7.6, "upper_mark_eV": -0.7}}, "shares_within_0.3_eV_of_the_valence_band_top_percent": {"O 2p": 74, "C 2p": 20, "the rest": 5}, "shares_within_0.3_eV_of_the_conduction_band_bottom_percent": {"C 2p": 53, "O 2p": 33, "H 1s": 6, "the rest": 7}, "shares_of_the_highest_filled_state_percent": {"O 2p": 74, "C 2p": 21, "the rest": 5}, "shares_of_the_lowest_empty_state_percent": {"C 2p": 52, "O 2p": 31, "H 1s": 8, "the rest": 9}}, "ground_state": {"method": "r²SCAN", "program": "our DFT code", "energy_above_hull_meV_per_atom": 146, "magnetic_order": "none"}, "notes_on_the_results": {"notes": ["The remaining notes are on the crystal's structure and ground state.", "Its volume ends 7% smaller than in the measured structure from which it began, which is beyond the usual error.", "Another structure of this formula, a measured one (COD 4504376) in space group C2/c, lies 9 meV per atom below the crystal."]}, "run_times": {"this_property": ["Our DFT code, r²SCAN single point with density of states (30 atoms, 6×6×6 k-mesh, 13×13×13 k-mesh for the density of states): 1.7 min on 16 vCPUs (AMD EPYC)."]}}